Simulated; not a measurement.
{"formula": "NaSc(HPO4)2", "space_group": "Cc", "property": "surface energy and band edges", "of": {"face": "(0 0 1)", "terminations": ["H, with O (out of ScO2) at 0.66 Å, O at 1.28 Å, H at 1.43 Å, PO2 at 1.95 Å, O at 2.08 Å, O at 2.17 Å, H at 2.25 Å, PO at 2.56 Å, Na at 2.82 Å, PO2 (out of PO3) at 3.11 Å and Na at 3.45 Å beneath it as cut", "O (out of PO3), with P at 1.34 Å, 2 O at 1.49 Å, Sc at 2.20 Å, ScO (out of ScO2) at 2.45 Å, O at 2.73 Å, HO2 at 3.28 Å, Na at 3.50 Å and PO3 at 3.83 Å beneath it as cut"]}, "method": {"name": "r²SCAN on a slab", "program": "dft"}, "notes": ["The cut isn't flat, but goes round some atoms.", "The slab's two sides differ, so its energy and stress are their means, and any pair of numbers is in the order of the terminations.", "The slab is bare and stoichiometric. A learned potential (PET-OMat) chose its cut.", "The remaining notes are on the crystal's structure and ground state.", "The gap in r²SCAN is typically 20 to 30% too narrow, by our tests."], "caution": "Some of these results are doubtful; see the notes after them.", "values": {"mean_surface_energy_J_per_m2": null, "ionisation_energy_eV": null, "electron_affinity_eV": null}, "structure": {"cell": {"a": 10.41, "b": 16.367, "c": 9.067, "beta": 122.83}, "sites": [["Na", "4a", 0, 0.1726, 0], ["Na", "4a", 0.0625, 0.311, 0.5822], ["Sc", "4a", 0.4321, 0.1118, 0.3296], ["Sc", "4a", 0.4593, 0.3645, 0.8644], ["H", "4a", 0.2472, 0.0615, 0.9674], ["H", "4a", 0.2437, 0.384, 0.1572], ["H", "4a", 0.3259, 0.4915, 0.4528], ["H", "4a", 0.3732, 0.0783, 0.7653], ["P", "4a", 0.1182, 0.0018, 0.7166], ["P", "4a", 0.139, 0.4838, 0.6911], ["P", "4a", 0.2646, 0.2749, 0.0404], ["P", "4a", 0.3352, 0.1904, 0.6165], ["O", "4a", 0.0022, 0.0411, 0.5411], ["O", "4a", 0.0504, 0.0766, 0.2363], ["O", "4a", 0.0979, 0.4543, 0.0461], ["O", "4a", 0.0972, 0.2939, 0.9], ["O", "4a", 0.1462, 0.0663, 0.8612], ["O", "4a", 0.1656, 0.1915, 0.5489], ["O", "4a", 0.2292, 0.4646, 0.3658], ["O", "4a", 0.2449, 0.4163, 0.702], ["O", "4a", 0.2724, 0.0144, 0.2377], ["O", "4a", 0.2815, 0.1898, 0.1179], ["O", "4a", 0.3154, 0.6626, 0.6978], ["O", "4a", 0.3676, 0.2859, 0.9711], ["O", "4a", 0.362, 0.1594, 0.478], ["O", "4a", 0.4089, 0.2739, 0.68], ["O", "4a", 0.4204, 0.1328, 0.7847], ["O", "4a", 0.4959, 0.0559, 0.1678]], "relaxed_in": "r²SCAN", "starting_structure": "a measured one from the Crystallography Open Database", "slab": {"atoms": 168, "thickness_A": 22.9, "surface_cell": {"a": 9.7, "b": 9.7, "gamma": 115.1}}}, "ground_state": {"method": "r²SCAN", "program": "dft", "energy_above_hull_meV_per_atom": 0, "magnetic_order": "none"}, "notes_on_the_results": {"notes": ["As cut, the slab has an electric field inside, from a polar cut or from charge that passes between its sides, and it wasn't relaxed. Another termination of this face needn't have one. Such a field tilts a slab's levels, and makes its energy depend on its thickness. So its figures are unreliable, and none is given as a value.", "The cut breaks 5.9 Sc–O (2.07 to 2.12 Å) and 4.7 Na–O (2.35 to 2.72 Å) bonds per nm², besides 3.5 H···O (1.75 to 1.78 Å) hydrogen bonds, for the two new faces together."], "on_the_method": {"known_error": "None applies, since it gives no value."}}, "run_times": {"this_property": ["The learned potential PET-OMat, first guess at the structure, which DFT may not use (56 atoms): 75 s on 4 vCPUs (AMD EPYC).", "The learned potential PET-OMat, screening and relaxations of candidate slabs, 6 runs: from 7.0 min (at most 128 atoms, 1 face) to 32 min (at most 200 atoms, 7 faces) on 16 vCPUs (AMD EPYC), summing to 84 min.", "r²SCAN relaxation in a fixed cell, 2 runs (4 k-points, cell with vacuum): 71 s (168 atoms, 8 steps) and 86 s (112 atoms, 11 steps) on 16 vCPUs (AMD EPYC).", "r²SCAN single point, 26 runs: from 16 s (56 atoms, 20 k-points) to 15 min (168 atoms, 30 k-points, cell with vacuum) on 16 vCPUs, summing to 1.8 h.", "r²SCAN single point with band energies, 2 runs: 9 s (56 atoms, 16 k-points, bands at 1 k-point) and 6.7 min (168 atoms, 9 k-points, bands at 14 k-points, cell with vacuum) on 16 vCPUs.", "r²SCAN single point with band energies (56 atoms, 8 k-points, bands at 1 k-point): 36 s on 4 vCPUs (Intel Xeon).", "HSE06 single point with band energies (56 atoms, 8 k-points, bands at 2 k-points): 40 s on 16 vCPUs (AMD EPYC).", "HSE06 single point (112 atoms, 4 k-points, cell with vacuum): 6.0 min on 16 vCPUs (Intel Xeon).", "Together these used 56 vCPU-hours.", "These runs were for 8 cuts of its faces together."]}}